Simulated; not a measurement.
{"material": "perovskite SrTiO₃ with 2 La for Sr and 2 Ga for Ti in 8 formula units, with its cations in a quasi-random order, stress-free", "wanted": "its permittivity, soft modes and gap, as a capacitor's dielectric", "series": ["perovskite SrTiO₃ with 2 La for Sr and 2 M for Ti in 8 formula units, with its cations in a quasi-random order, stress-free: M changes", "perovskite SrTiO₃ with 2 La for Sr in 8 formula units, made neutral, with its cations in a quasi-random order, stress-free: what makes it neutral changes", "perovskite SrTiO₃ with n times 1 La for Sr and 1 Ga for Ti, with its cations in a quasi-random order, stress-free: the share changes", "perovskite ATiO₃ with 2 La for A and 2 Ga for Ti in 8 formula units, with its cations in a quasi-random order, stress-free: A changes"], "method": "Plane-wave PAW DFT in VASP 6.6.1 (a patched build, r10), at 0 K and without spin, in a neutral periodic cell, Sr₆La₂Ti₆Ga₂O₂₄. It has a cutoff of 600 eV, mostly the GW potentials, a correction for Pulay stress, and 8 k-points, moved a quarter of a step off Γ. Its cations' order is the one in that cell whose pair correlations are nearest to a random alloy's. The learned potential PET-MAD searched for distortions from 34 shaken starts, and PBEsol relaxed its lowest 2 minima and went on from the lowest. As the cell repeats, its added La and Ga atoms form endless rows of sites under 4 Å apart. Each functional relaxed the atoms and the lattice itself, and went on downhill wherever a vibration at Γ was unstable, alone or with a strain, whose stiffness was taken from the learned potential. So only distortions with this cell's period were tried. Force constants are by central differences: along all 117 directions in PBEsol, and along the soft and polar ones (19 in r²SCAN+rVV10 and 18 in the LDA) in the others, with PBEsol's between the rest. Optical permittivities and Born charges are by perturbation theory, which VASP doesn't have for meta-GGAs. So each permittivity that is labelled r²SCAN+rVV10 has that functional's structure and forces, but PBEsol's optical part and Born charges on that structure. For fields of 1 MV/cm, the atoms are relaxed at fixed strain under the field's forces on their zero-field Born charges, with the symmetry that the field leaves. Gaps are on a finer mesh through Γ. A hybrid's is for the r²SCAN+rVV10 structure, as PBEsol's gap there plus the hybrid's change from it on a coarse mesh. The dielectric-dependent hybrid is PBE0 with its share of exact exchange set to 1 over PBEsol's mean optical permittivity there. In r²SCAN+rVV10 the force on an atom of Ga has a numerical ripple as it crosses the real-space grid. That was measured by sliding the whole crystal rigidly, at one k-point, and taken off the force constants, though some of it remains in the structure and in the values in a field. ", "definitions": "Permittivities are relative and at fixed strain, for one domain with classical ions at 0 K, and have no part from moving walls, hopping defects or carriers. a, b and c are the conventional axes of the ideal perovskite structure, as this cell deforms them. Where it shears them, values along a, b and c are along the three perpendicular directions that lie nearest to them. A mean is a third of the trace. A numerical range is for every force constant being 0.1 eV/Å² stiffer or softer, and a permittivity is given as over a value where a direction that carries a dipole is too flat to resolve. The permittivity between two fields is the change in electric displacement over the change in field, each applied to the relaxed cell. An axis's soft mode is the lowest transverse vibration that gives at least a tenth of the ions' permittivity along it, or else the one that gives most. Where several give about a tenth, a slight change in the forces can change which that is. A negative frequency is an imaginary one. A polar distortion is one that allows a polarisation which the ions on their ideal sites wouldn't, and may be only a dopant's off-centring. Shifts are from the nearest ideal sites, less the anions' mean shift. Their polarisation has no part from the electrons, and includes that of the atoms that move around a dopant or vacancy, which isn't ferroelectricity. Space groups hold within 0.012 Å, and coordinations are Hoppe's effective ones. A cell's framework is the bonds of the cations on Ti's sites, up to 1.3 times each one's mean length. The cell counts as its phase while it keeps most of the ideal framework's bonds, gains few others, and keeps roughly its shape, so it may be tilted, distorted, or rebuilt around a dopant.", "known_errors": ["Against measurements, where the first method is judged by marks that were set beforehand. In these checks alone, a cell with any polar distortion counts as having a 1/ε of 0, since none of the measured crystals is ferroelectric.", "1/ε of titanates and KTaO₃ at room temperature, in r²SCAN+rVV10, PBEsol and the LDA: 5 values are off by a mean 46%, 61% and 32%, or with signs −43%, −61% and −12% (mark 20%). That misses. Scored again afterwards, with each polar cell's own permittivity: 5 values are off by a mean 36%, 42% and 32%, or with signs −33%, −41% and −12%.", "1/ε of rutile, titanates and BaZrO₃ under 50 K, in r²SCAN+rVV10, PBEsol and the LDA: 6 values are off by a mean 32%, 49% and 31%, or with signs −27%, −49% and −2.7% (mark 20%). That misses.", "1/ε between undoped oxides or their axes, in r²SCAN+rVV10, PBEsol and the LDA: 20 changes are off by 23%, 24% and 26% of their mean size (mark 50%); the sign is right in 20, 20 and 20 of 20 (mark 80%). That passes. Scored again afterwards, with each polar cell's own permittivity: 20 changes are off by 24%, 26% and 26% of their mean size; the sign is right in 20, 19 and 20 of 20.", "1/ε with doping or alloying, in rutile, perovskites and MgO, where Al in rutile has only a sign, in r²SCAN+rVV10, PBEsol and the LDA: 7 changes are off by 132%, 122% and 136% of their mean size (mark 50%); the sign is right in 8, 5 and 7 of 10 (mark 80%). That misses. Scored again afterwards, with each polar cell's own permittivity: 7 changes are off by 62%, 72% and 63% of their mean size; the sign is right in 8, 6 and 7 of 10.", "Whether a crystal, alloy or strained film is ferroelectric when cold, in r²SCAN+rVV10, PBEsol and the LDA: it's right in 17, 15 and 17 of 19 (mark 80%). That passes.", "SrTiO₃'s permittivity between ±1 MV/cm at room temperature, from a fit that is probably extrapolated, and which of two directions in rutile a field lowers more, in r²SCAN+rVV10, PBEsol and the LDA: 1 value is off by 39%, 54% and 17%, or with signs 39%, 54% and 17% (mark 30%); the sign is right in 1, 1 and 1 of 1 (mark 100%). That misses.", "Undoped oxides' soft modes at room temperature, in r²SCAN+rVV10, PBEsol and the LDA: 11 values are off by a mean 17%, 27% and 15%, or with signs −14%, −27% and −9% (mark 15%). That misses.", "Undoped oxides' lattice constants at room temperature, in r²SCAN+rVV10, PBEsol and the LDA: 12 values are off by a mean 0.2%, 0.3% and 1.2%, or with signs −0.2%, −0.3% and −1.2% (mark 0.5%). That passes.", "Undoped oxides' optical permittivity, which for the first method is PBEsol's on its structure, in r²SCAN+rVV10, PBEsol and the LDA: 7 values are off by a mean 15%, 16% and 15%, or with signs 15%, 16% and 15% (mark 10%). That misses.", "Undoped oxides' gaps, mostly optical ones, in HSE06, the dielectric-dependent hybrid, r²SCAN+rVV10, PBEsol and the LDA: 18 values are off by a mean 8%, 6%, 29%, 42% and 40%, or with signs −2.6%, 3.0%, −29%, −42% and −40% (mark 10%); 11 changes are off by 38%, 20%, 38%, 48% and 43% of their mean size (mark 50%); the sign is right in 10, 11, 10, 9 and 10 of 11 (mark 80%). That passes.", "Undoped SrTiO₃ is slightly ferroelectric here in r²SCAN+rVV10 and PBEsol, but not in the LDA, so a change that undoes this can raise its permittivity. The real crystal isn't polar even when cold, because of its ions' quantum motion, which is left out here.", "A ferroelectric cell's permittivity is that of one frozen domain. So a dopant or strain that makes it more polar can lower it here, and yet raise it at room temperature, by bringing the Curie point nearer. No such permittivity has a check against measurements.", "A finer k-mesh moved a soft mode's force constant by up to 0.1 eV/Å² in rutile, anatase and SrTiO₃, which is about 3% of a permittivity of 100, and 30% of one of 1,000. Equivalent axes can differ by as much. Four cases were repeated whole on finer meshes, which moved their gaps by under 1%.", "In the first 63 repeats in Quantum ESPRESSO, with other potentials, PBEsol's 1/ε differed by a median 3%. Soft crystals differed more: KTaO₃'s permittivity was about 330 here and 2,500 there, and BaO's 109 and 75.", "A doped cell is one arrangement, and not an average over them. So the arrangement, and the cell's shape, can decide the sign of a change, and of a trend with the share.", "The learned potential slightly favours polar forms. Of the first 135 cells that were searched again from another seed, two ended lower, by 1 and 4 meV per formula unit. "], "doubts": ["Some of these results are doubtful; see the notes after them."], "principal_static_permittivities": {"PBEsol": [145, 321, 392], "LDA": [94.6, 163, 220]}, "optical_permittivity_along_a_b_c": {"PBEsol": [5.81, 5.78, 5.78], "LDA": [5.82, 5.79, 5.79]}, "along a (the most polarisable axis in PBEsol)": {"static_permittivity's_numerical_range": {"PBEsol": [322, 510], "LDA": [196, 250]}, "permittivity_between_fields_of_±1_MV_per_cm": {"PBEsol": 160, "LDA": 124}, "polarisation_gained_in_each_field_uC_per_cm2": {"PBEsol": [17.27, 10.84], "LDA": [10.85, 10.85]}, "energy_stored_in_each_field_J_per_cm3": {"PBEsol": [4.13, 4.29], "LDA": [4.43, 4.43]}}, "its_share_of_the_ions'_permittivity": {"PBEsol": [0.82, 0.18, 0.18], "LDA": [0.78, 0.32, 0.32]}, "the_cell's_lowest_and_highest_optical_vibration_per_cm": {"PBEsol": [27, 797]}, "gap_eV": {"PBEsol": 2.07, "LDA": 2.03, "HSE06": 3.56, "dielectric-dependent hybrid": 3.58}, "dielectric-dependent_hybrid's_share_of_exact_exchange": 0.172, "space_group": {"r²SCAN+rVV10": "Amm2, whose arrangement is itself polar", "PBEsol": "Cm, with a polar distortion", "LDA": "Amm2, whose arrangement is itself polar"}, "a_b_c_A": {"PBEsol": [3.871, 3.894, 3.894], "LDA": [3.836, 3.859, 3.859]}, "angles_deg": {"PBEsol": [90.3, 90.0, 90.0], "LDA": [90.3, 90.0, 90.0]}, "volume_per_formula_unit_A3": {"PBEsol": 58.71, "LDA": 57.12}, "polarisation_of_the_ions'_shifts_by_formal_charges_uC_per_cm2": {"PBEsol": 4.1, "LDA": 2.4}, "notes_on_the_results": {"doubts": ["In r²SCAN+rVV10 and PBEsol a vibration that carries a dipole is so soft that the static permittivity along a (the most polarisable axis in PBEsol) is uncertain by more than 20%.", "The functionals differ more than twofold on the static permittivity along a (the most polarisable axis in PBEsol).", "The cell has a polar distortion in PBEsol but not in r²SCAN+rVV10 and the LDA, so their static permittivities may lie on opposite sides of a polar instability.", "In PBEsol a field of 1 MV/cm seems to switch the cell to another polarisation or form, which may even lie slightly lower, so the permittivity between the fields includes that jump, and may not be reversible.", "In r²SCAN+rVV10, PBEsol and the LDA the cell is polar, so its permittivity may be a frozen ferroelectric's, and far from that at room temperature.", "In r²SCAN+rVV10 a vibration is so flat that the space group, and the directions of any tilts or polarisation, aren't settled."]}, "run_times": ["a search with the learned potential PET-MAD, 3 runs (20 to 40 atoms): 95 to 351 s each on 16 vCPUs (AMD EPYC).", "PBEsol relaxation in VASP, 3 runs (40 atoms): 256 to 573 s each on 32 vCPUs (AMD EPYC, Intel Xeon).", "PBEsol forces on displaced atoms in VASP, 8 runs (40 atoms): 1,040 to 1,948 s each on 32 vCPUs (AMD EPYC, Intel Xeon).", "r²SCAN+rVV10 relaxation in VASP (40 atoms): 1,578 s on 32 vCPUs (AMD EPYC).", "PBEsol permittivity and Born charges by perturbation theory in VASP, 2 runs (40 atoms): 2,764 to 2,784 s each on 32 vCPUs (Intel Xeon).", "r²SCAN+rVV10 forces on displaced atoms in VASP, 4 runs (40 atoms): 1,429 to 1,843 s each on 32 vCPUs (AMD EPYC).", "r²SCAN+rVV10 forces on a crystal that slides across the grid in VASP, 4 runs (20 to 40 atoms): 327 to 3,187 s each on 16 vCPUs (AMD EPYC, Intel Xeon).", "r²SCAN+rVV10 relaxation under constant forces in VASP, 2 runs (40 atoms): 1,887 to 2,384 s each on 32 vCPUs (AMD EPYC, Intel Xeon).", "r²SCAN+rVV10 levels on a fine mesh in VASP (40 atoms): 992 s on 32 vCPUs (AMD EPYC).", "PBEsol relaxation under constant forces in VASP, 2 runs (40 atoms): 656 to 707 s each on 32 vCPUs (AMD EPYC, Intel Xeon).", "PBEsol levels on a fine mesh in VASP, 2 runs (40 atoms): 607 to 696 s each on 32 vCPUs (AMD EPYC).", "LDA relaxation in VASP (40 atoms): 874 s on 32 vCPUs (AMD EPYC).", "LDA forces on displaced atoms in VASP, 2 runs (40 atoms): 368 to 1,275 s each on 32 vCPUs (AMD EPYC, Intel Xeon).", "LDA permittivity and Born charges by perturbation theory in VASP (40 atoms): 2,257 s on 32 vCPUs (AMD EPYC).", "LDA relaxation under constant forces in VASP (40 atoms): 399 s on 32 vCPUs (Intel Xeon).", "LDA levels on a fine mesh in VASP (40 atoms): 603 s on 32 vCPUs (AMD EPYC).", "HSE06 single point in VASP, 3 runs (20 to 40 atoms): 371 to 1,508 s each on 32 vCPUs (AMD EPYC).", "dielectric-dependent hybrid single point in VASP (40 atoms): 1,249 s on 32 vCPUs (AMD EPYC).", "PBEsol relaxation in VASP, 5 runs (20 atoms): 125 to 456 s each on 16 vCPUs (AMD EPYC).", "PBEsol forces on displaced atoms in VASP, 4 runs (20 atoms): 699 to 1,289 s each on 16 vCPUs (AMD EPYC).", "r²SCAN+rVV10 relaxation in VASP, 3 runs (20 atoms): 293 to 1,291 s each on 16 vCPUs (AMD EPYC).", "PBEsol permittivity and Born charges by perturbation theory in VASP, 2 runs (20 atoms): 640 to 1,308 s each on 16 vCPUs (AMD EPYC).", "r²SCAN+rVV10 forces on displaced atoms in VASP, 6 runs (20 atoms): 593 to 1,835 s each on 16 vCPUs (AMD EPYC).", "LDA relaxation in VASP, 2 runs (20 atoms): 128 to 856 s each on 16 vCPUs (AMD EPYC).", "LDA forces on displaced atoms in VASP, 4 runs (20 atoms): 135 to 422 s each on 16 vCPUs (AMD EPYC, Intel Xeon).", "PBEsol levels on a fine mesh in VASP, 2 runs (20 atoms): 176 to 323 s each on 16 vCPUs (AMD EPYC)."]}